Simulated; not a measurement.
{"formula": "LiGdSe2", "space_group": "R-3m", "property": "magnetic ordering temperature, exchange couplings and magnons", "method": {"name": "r²SCAN fit to collinear orders' energies, with a classical Monte Carlo", "program": "The DFT code and UppASD 6.0.2", "known_error": "Our tests had too few crystals with such spins to give its error."}, "notes": ["These values belong to the calculated collinear order, which may well not be the real one, and another order would have others.", "The couplings are from the energies of collinear orders, with the relaxed crystal held. 16 runs were made, in cells of up to 16 atoms. The k-meshes have 30 to 64 points.", "The model leaves out anisotropy, which can hold a collinear order against a small gain.", "The Curie–Weiss temperature is much rougher than an ordering temperature, and can have the wrong sign where couplings compete.", "A coupling's neighbours are the number of such pairs that an atom of its first site has, on average.", "With the same couplings, quantum spins S would have mean-field and Curie–Weiss temperatures (S + 1)/S times as large as these classical ones.", "The model leaves out the spins' dipolar energy, which matters where they order at a few kelvin.", "The remaining notes are on the crystal's structure and ground state.", "The gap in r²SCAN is typically 20 to 30% too narrow, by our tests.", "r²SCAN can choose the wrong magnetic order, or give one to a crystal that really has none."], "caution": "Some of these results are doubtful; see the notes after them.", "values": {"neel_temperature_K": null, "mean_field_temperature_K": null, "curie_weiss_temperature_K": -9.4, "model_keeps_the_order": false, "magnon_bandwidth_meV": null, "mean_spins_with_what_they_induce_μB": {"Gd": 7.0}, "chief_couplings": [{"pair": "Gd–Gd", "distance_Å": 4.11, "neighbours": 6, "spins": "67% opposed", "J_meV": -0.33}, {"pair": "Gd–Gd", "distance_Å": 6.92, "neighbours": 6, "spins": "67% opposed", "J_meV": -0.05}, {"pair": "Gd–Gd", "distance_Å": 8.21, "neighbours": 6, "spins": "67% opposed", "J_meV": -0.03}]}, "structure": {"cell": {"a": 4.107, "c": 19.494}, "sites": [["Li", "3a", 0, 0, 0], ["Gd", "3b", 0, 0, 0.5], ["Se", "6c", 0, 0, 0.2511]], "relaxed_in": "r²SCAN", "starting_structure": "a calculated one from the Materials Project"}, "ground_state": {"method": "r²SCAN", "program": "dft", "energy_above_hull_meV_per_atom": 0, "magnetic_order": "antiferromagnetic"}, "notes_on_the_results": {"notes": ["They are fitted to E = −Σ J e·e over pairs of unit vectors, so a positive J favours parallel spins. There are 5 couplings, out to 8.2 Å, which take in those of longer bonds. Of the couplings, 2 are too small to tell from none, and taken as none. The fit misses the energies by 0.06 meV per spin, where those energies span 1.6 meV per spin. So large a misfit could hide weak couplings that matter, so the results are rough.", "All of one atom's couplings add up to: Gd +0.81 meV. In such a sum each counts as positive where it favours this order. In the model, parallel spins lie 1.6 meV per spin above this order, with the structure held.", "Cooled in UppASD, the model ends in a spiral or canted state, 0.14 meV per spin below this order. That gain is 25.2% of the cooled state's energy. In that state the Gd–Gd pairs at 4.11 Å that are parallel in this order have a mean cosine of −0.53, and the Gd–Gd pairs at 4.11 Å that are opposed in this order have a mean cosine of −0.48.", "In a classical Monte Carlo (UppASD) the cooled state orders at 1.6 K, against 4.2 K in mean field. Since that state isn't the collinear order that was calculated, neither of its temperatures is given as a value. In one direction its order has next to no stiffness, since its layers or chains are hardly coupled or since couplings cancel, and a lone layer or chain of such spins never quite orders. So the Monte Carlo's figure is only an estimate: the temperature at which the order spreads across the finite sample that was simulated, or across one of its layers. Whether and where the real crystal orders would depend on its anisotropy and on quantum fluctuations, which are left out.", "The remaining notes are on the crystal's structure and ground state.", "Learned potentials relaxed some other structures of this formula and put them higher, and DFT didn't calculate them, so one may still be lower."]}, "run_times": {"this_property": ["r²SCAN single point, 16 runs (spin-polarised): from 7 s (8 atoms, 64 k-points) to 22 s (16 atoms, 36 k-points) on 4 vCPUs (AMD EPYC), summing to 4.1 min.", "UppASD, classical Heisenberg Monte Carlo temperature scan with the model's ground state (4 spins and 36 couplings per cell, supercells of some thousands of spins): 76 s on 16 vCPUs (AMD EPYC).", "Together these used 37 vCPU-minutes."]}}